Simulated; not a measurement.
{"formula": "SrAgW2O8", "space_group": "P-1", "property": "effective masses", "method": {"name": "r²SCAN without spin–orbit coupling or phonons, as the bare bands' conductivity masses, averaged over each edge's carriers at 300 K", "program": "The DFT code and BoltzTraP2 26.3.1"}, "notes": ["A carrier's mass is the harmonic mean over directions.", "The distance to the next band is the least at one k-point, among the states within 0.1 eV of the edge.", "The moments are held in their order, which a real crystal may have lost at 300 K. Another order, even of nearly the same energy, can halve or double a heavy mass.", "The remaining notes are on the crystal's structure and ground state.", "r²SCAN can choose the wrong magnetic order, or give one to a crystal that really has none."], "caution": "Some of these results are doubtful; see the notes after them.", "values": {"electron_mass_mₑ": 3.6, "electron_masses_by_direction_mₑ": {"at 4° from b": 1.4, "at 19° from the normal to the bc plane": 11, "at 12° from the normal to the ab plane": 32}, "electron_density_of_states_mass_mₑ": 7.3, "effective_density_of_conduction_states_at_300_K_per_cm3": 5e+20, "distance_to_the_next_conduction_band_of_its_spin_eV": 2.58, "hole_mass_mₑ": 0.82, "hole_masses_by_direction_mₑ": {"at 8° from [1−10]": 0.33, "at 6° from [110]": 1.7, "normal to the ab plane": 38}, "hole_density_of_states_mass_mₑ": 2.0, "effective_density_of_valence_states_at_300_K_per_cm3": 7.3e+19, "distance_to_the_next_valence_band_of_its_spin_eV": 0.94}, "structure": {"cell": {"a": 4.992, "b": 6.269, "c": 6.239, "alpha": 68.28, "beta": 89.06, "gamma": 69.02}, "sites": [["Ag", "1a", 0, 0, 0], ["Sr", "1f", 0.5, 0, 0.5], ["W", "2i", 0.2526, 0.4841, 0.831], ["O", "2i", 0.1312, 0.3187, 0.1751], ["O", "2i", 0.2343, 0.2253, 0.7769], ["O", "2i", 0.2946, 0.6813, 0.5599], ["O", "2i", 0.3541, 0.6919, -0.0003]], "relaxed_in": "r²SCAN", "starting_structure": "a calculated one from the Alexandria database"}, "ground_state": {"method": "r²SCAN", "program": "dft", "energy_above_hull_meV_per_atom": 41, "magnetic_order": "antiferromagnetic"}, "notes_on_the_results": {"notes": ["The gap of these bands, 0.42 eV, is well under HSE06's, 1.64, so their edges may be other states than the real ones, or have other shapes.", "The magnetic cell is twice as large as the crystal's primitive cell. That folds the bands, so the next band can be the same one, brought from another wavevector.", "The remaining notes are on the crystal's structure and ground state.", "Without a U, the gap in r²SCAN of a compound with moments on an open d shell can be several times too narrow."], "on_the_method": {"known_error": "We have no test on magnets or on bands as narrow as its electrons', whose masses depend strongly on the functional, and whose real carriers often hop as small polarons."}}, "run_times": {"this_property": ["r²SCAN single point with band energies, 6 runs (24 atoms, 315 k-points, spin-polarised): from 71 s (bands at 1 k-point) to 2.2 min (bands at 308 k-points) on 16 vCPUs (AMD EPYC), summing to 11 min.", "BoltzTraP2, band interpolation and Boltzmann transport (24 atoms, 4 bands, 615 irreducible k-points): 7 s on 4 vCPUs (AMD EPYC).", "Together these used 2.8 vCPU-hours."]}}